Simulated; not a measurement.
{"step": "Ru(C2H5)Cp(CO)2* + H* → RuCp(CO)2* + C2H6*", "abbreviations": {"Cp": "cyclopentadienyl, C5H5"}, "face": "Ru(10-11)", "about": "Part of a network of reactions for the thermal atomic layer deposition of Ru on itself. The slab was cut from the crystal at rev-vdW-DF2's lattice (a = 2.711, c = 4.276 Å), and is 6.5 Å thick, with its lowest 50% of atoms held. In rev-vdW-DF2 its surface energy is 10% above that of the lowest face that was tried, (0001). In rev-vdW-DF2's tests of this slab with Cl, CO and an adatom, a finer k-mesh than the energies' moved an energy of adsorption by up to 0.02 eV (1.0%), a wider cell (where the site was the same) by 0.008 eV (0.4%), and more held layers by 0.09 eV (4.8%), where the percentages are of those energies' mean size.", "method": "Plane-wave PAW DFT in our DFT code. rev-vdW-DF2 made the structures and vibrations, from starts that learned potentials proposed, and r²SCAN+rVV10, optB88-vdW and RPBE are single points on those structures. optB88-vdW is close kin to rev-vdW-DF2, so their agreement shows little, and RPBE has no dispersion, so it binds large fragments too weakly. A star marks what is adsorbed. Each fragment is alone in its cell on a clean face, where a film that grows is crowded and rough. Energies are electronic, with no zero-point energy unless they say so. The slab is Ru96, with its lowest 48 atoms held, in a cell of 1.59 nm² by 25 Å, with a dipole correction. Its k-mesh is 2×2 shifted for structures and 2×2 shifted for energies, which are extrapolated from a Gaussian smearing of 0.2 eV. Each energy had a search for lower electronic states. rev-vdW-DF2's also tested for a magnet, and the other methods have spin only where it found one. Wavenumbers are with the slab held still, so by the reduced mass the stretch of a bond to one of its atoms is too low, by up to about half where that atom is much the lighter. Reactants and products are each at their lowest found, and apart, from runs that aren't among those timed here. For a metal complex that any cycle doses, a whole silane, H2, O2, O3 and N2O, that is only among the forms in which it lands from the gas. Atoms count as bonded within 1.22 times the sum of their covalent radii plus 0.1 Å, and hollows of different stacking aren't told apart.", "search": "The learned potential PET-MAD began 18 scans and 40 guesses with the bonds half made, and refined the lowest, which it also tried at 24 other places. Another learned potential climbed from 32 copies of the lowest tops. A second search began from a low pose of Ru(C2H5)Cp(CO)2* that DFT had relaxed. DFT tried 5 of the lowest paths, and a lower one may exist. Moves between sites and conformers are taken to be faster than the step. One calculator jumped between all these structures, which is the likely cause of any warning on its trajectory's energy.", "known_errors": ["Against 15 barriers of small molecules on Ru, Rh, Ir and NiAl, derived from measurements (three are those of functionals that match molecular beams, one of them RPBE), the mean absolute error was 0.41 eV (46% of the mean size) in rev-vdW-DF2, 0.50 (55%) in r²SCAN+rVV10, 0.35 (39%) in optB88-vdW and 0.16 (18%) in RPBE. On average rev-vdW-DF2 put the 7 from the gas 0.56 eV (77%) too low, the 5 splittings on the surface 0.29 eV (31%) too low and the 3 recombinations 0.28 eV (22%) too high. In rev-vdW-DF2, 29 differences between them of over 0.2 eV (0.87 on average) were 58% off, and 86% had the right sign. So rev-vdW-DF2 missed our pass mark (0.2 eV and 25%, with differences under 50% off and 85% right in sign). RPBE met it. Trends between faces are barely tested. No measured case had a halogen, a precursor or a large ligand, or was on Mo or a silicide.", "In all 26 whole reactions that were checked against tabulated enthalpies (of metal halides, carbonyls and RuO₄), all four methods put the way from the gaseous precursor to the film too far uphill, by a mean 1.6 to 1.9 eV a molecule (47% to 57% of the mean size). Their spread doesn't show this error, and how it's shared among the steps is unknown.", "A random 162 steps were searched again on PET-MAD alone, about three times as hard and from another seed. In rev-vdW-DF2 its top was over 0.1 eV lower (about 14% of a typical barrier) in 24, and that much higher in 11. Only 10 of the lower ones were converged saddles that lead to the products, and those were at most 0.5 eV lower.", "As a test of the program alone, VASP made r²SCAN+rVV10 single points on the same structures for 1099 steps of smaller fragments without spin. Its barriers differed from our DFT code's by a mean 0.004 eV (0.6% of their mean size), and by at most 0.03."], "outcome": "The top is a saddle that was converged on DFT's forces, with a negative curvature along its mode. DFT relaxations from its two sides gave the structures before and after it. Those could stop at 0.05 eV/Å, so either may be a shelf and no true minimum.", "reaction_energy_eV": {"rev-vdW-DF2": -0.74, "r²SCAN+rVV10": -0.76, "optB88-vdW": -0.9, "RPBE": -1.37, "range": "0.63 eV, 67% of their mean size (0.16 eV without RPBE)", "signs": "agree"}, "in_rev-vdW-DF2": {"apart": {"Ru(C2H5)Cp(CO)2*": "Ru to 4 Ru; C to 1 Ru; C to 2 Ru (×2); H to 1 Ru; O to 2 Ru; C to 3 Ru; O to 1 Ru", "H*": "H to 3 Ru", "RuCp(CO)2*": "Ru to 4 Ru; C to 2 Ru; O to 2 Ru; C to 3 Ru; O to 1 Ru", "C2H6*": "no bond to the slab"}, "along_the_path": {"before": {"eV_against_the_top_on_the_structures_mesh": -0.08, "parting_Ru1–C2_Å": 2.18, "forming_C2–H23_Å": 2.33, "bonded": "Ru to 2 Ru; C to 1 Ru; C to 2 Ru; O to 2 Ru; C to 3 Ru; O to 1 Ru"}, "top": {"eV_against_the_top_on_the_structures_mesh": 0.0, "parting_Ru1–C2_Å": 2.26, "forming_C2–H23_Å": 1.76, "bonded": "Ru to 2 Ru; C to 1 Ru; C to 2 Ru; O to 2 Ru; C to 3 Ru; O to 1 Ru"}, "after": {"eV_against_the_top_on_the_structures_mesh": -2.56, "parting_Ru1–C2_Å": 4.6, "forming_C2–H23_Å": 1.1, "bonded": "Ru to 4 Ru; C to 2 Ru; O to 2 Ru; C to 3 Ru; O to 1 Ru"}}, "at_the_top": {"bonds_to_the_slab_Å": {"Ru1–Ru(s)": [2.81, 2.85], "C17–Ru(s)": [2.39], "C19–Ru(s)": [2.02, 2.05], "O20–Ru(s)": [2.14, 2.19], "C21–Ru(s)": [2.05, 2.23, 2.32], "O22–Ru(s)": [2.15]}, "own_bonds_Å": {"Ru1–C2": 2.26, "C2–C5": 1.52, "Ru1–C9": 2.41, "Ru1–C11": 2.27, "C9–C11": 1.41, "Ru1–C13": 2.23, "C11–C13": 1.44, "Ru1–C15": 2.32, "C13–C15": 1.42, "Ru1–C17": 2.46, "C9–C17": 1.44, "C15–C17": 1.45, "Ru1–C19": 2.06, "C19–O20": 1.33, "Ru1–C21": 2.15, "C21–O22": 1.27, "Ru1–H23": 1.56}, "bader_charge_e": -1.03, "bader_charges_e": {"Ru1": 0.66, "C2": -0.11, "C5": 0.03, "C9": -0.07, "C11": -0.09, "C13": -0.09, "C15": -0.09, "C17": -0.19, "C19": 0.19, "O20": -1.05, "C21": 0.32, "O22": -1.06}, "work_function_eV": {"clean": 5.2, "with_it": 4.21}, "d_band_centre_of_the_bonded_atoms_when_clean_eV": -1.38, "largest_move_of_a_slab_atom_Å": 0.16, "wavenumbers_cm-1": "399i 51 64 67 76 106 120 131 145 174 190 210 269 279 282 292 336 347 357 368 391 401 430 469 520 536 549 589 665 709 754 803 814 819 853 898 912 916 943 958 987 1003 1029 1047 1091 1127 1152 1212 1219 1297 1300 1346 1358 1388 1400 1401 1438 1445 2260 2611 2922 2930 2977 2996 3060 3129 3131 3142 3152", "structure_Å": "Ru1 0.00 0.00 2.34; C2 1.99 -0.19 3.39; H3 2.70 -0.19 2.54; H4 1.90 -1.21 3.77; C5 2.44 0.79 4.46; H6 3.42 0.47 4.85; H7 1.74 0.82 5.32; H8 2.56 1.81 4.08; C9 -1.69 -1.52 3.15; H10 -1.71 -2.58 2.89; C11 -0.94 -0.93 4.19; H12 -0.31 -1.45 4.91; C13 -1.19 0.49 4.17; H14 -0.82 1.22 4.88; C15 -2.06 0.76 3.08; H16 -2.47 1.74 2.81; C17 -2.41 -0.49 2.45; H18 -3.37 -0.67 1.90; C19 0.95 1.40 1.17; O20 1.82 2.35 1.49; C21 0.76 -1.78 1.41; O22 1.48 -2.62 2.03; H23 0.78 1.07 3.16; Ru(s) 1.34 -0.14 -0.13; Ru(s) -0.73 1.56 0.07; Ru(s) -2.44 -0.52 0.06; Ru(s) 3.10 1.97 -0.25; Ru(s) 1.02 3.73 0.06; Ru(s) -0.39 -2.21 -0.24; Ru(s) 2.26 -2.67 0.03"}}, "notes": ["Whatever has over nine atoms other than H is in a wider cell than the rest. Each energy is taken against its own cell's clean slab."], "run_times": ["a search for a fragment's poses with the learned potential PET-MAD (118 atoms): 1,679 s on 16 vCPUs (Intel Xeon).", "a search for a step's saddles with the learned potential PET-MAD, 2 runs (119 atoms): 2,191 to 3,149 s each on 16 vCPUs (Intel Xeon).", "rev-vdW-DF2 search for a saddle and its ends in our DFT code, with the learned potential PET-MAD choosing the steps, 3 runs (119 atoms): 2,402 to 9,198 s each on 16 vCPUs (AMD EPYC, Intel Xeon).", "rev-vdW-DF2 relaxation of a slab in our DFT code (96 atoms): 107 s on 16 vCPUs (Intel Xeon).", "rev-vdW-DF2 single point on a slab in our DFT code, with a search for lower electronic states, 3 runs (96 to 119 atoms): 45 to 776 s each on 16 vCPUs (AMD EPYC, Intel Xeon).", "r²SCAN+rVV10 single point on a slab in our DFT code, with a search for lower electronic states, 2 runs (96 to 119 atoms): 279 to 422 s each on 16 vCPUs (AMD EPYC, Intel Xeon).", "optB88-vdW single point on a slab in our DFT code, with a search for lower electronic states, 2 runs (96 to 119 atoms): 58 to 71 s each on 16 vCPUs (AMD EPYC).", "RPBE single point on a slab in our DFT code, with a search for lower electronic states, 2 runs (96 to 119 atoms): 39 to 77 s each on 16 vCPUs (AMD EPYC, Intel Xeon).", "searches for saddles and their ends with a learned potential, and not DFT (119 atoms): 40 s on one shared H100.", "rev-vdW-DF2 relaxation of a held top in our DFT code, with the learned potential PET-MAD choosing the steps, 2 runs (119 atoms): 140 to 408 s each on 16 vCPUs (AMD EPYC, Intel Xeon).", "rev-vdW-DF2 force constants of an adsorbate by finite differences in our DFT code, 4 runs (119 atoms): 1,157 to 2,749 s each on 16 vCPUs (AMD EPYC, Intel Xeon)."]}